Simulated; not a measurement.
{"formula": "Ba2Zn3F10", "space_group": "C2/m", "property": "relaxed structure and formation energy", "method": {"name": "r²SCAN", "program": "dft", "known_error": "On oxides and halides in our tests, it missed measured formation enthalpies by 0.07 eV per atom and volumes by 1% on average. Its competing phases and elements may have used one too. Put on one zero, their energies agreed within 0.13 meV per atom in nine of ten, but about one magnetic run in fifty ended in another state."}, "notes": ["A learned potential took the relaxation's first steps, and DFT finished it. No distortion of lower symmetry was looked for, except any that an order of spins or orbitals brings, so the crystal may be unstable against one.", "The hull is built from a list of measured and predicted phases of these elements, in the same method. Most of those were relaxed by a learned potential and then loosely by DFT, which in a few left the potential's cell as it was.", "A label such as Ba1 counts that element's sites, in the structure's order.", "The formation energy is relative to bcc Ba, hcp Zn and F₂ molecules.", "Our list of phases has no other structure of this formula, so none was compared.", "The relaxed crystal is itself among the listed phases, one from the Materials Project.", "The gap of a halide in r²SCAN is typically 25 to 35% too narrow, by our tests."], "structure": {"cell": {"a": 18.675, "b": 5.997, "c": 7.841, "beta": 111.48}, "sites": [["Ba", "4i", 0.1151, 0, 0.7206], ["Ba", "4i", 0.2197, 0, 0.314], ["Zn", "4g", 0, 0.2426, 0], ["Zn", "4i", 0.3238, 0, 0.9789], ["Zn", "4i", 0.4258, 0, 0.5468], ["F", "4e", 0.25, 0.25, 0], ["F", "4h", 0, 0.2754, 0.5], ["F", "4i", 0.0153, 0, 0.1868], ["F", "4i", 0.2628, 0, 0.7145], ["F", "4i", 0.3653, 0, 0.253], ["F", "4i", 0.4802, 0, 0.8188], ["F", "8j", 0.1123, 0.2365, 0.0314], ["F", "8j", 0.1495, 0.2597, 0.4751]], "relaxed_in": "r²SCAN", "before_relaxation": {"source": "a calculated one from the Materials Project", "space_group": "C2/m", "cell": {"a": 18.705, "b": 6.011, "c": 7.873, "beta": 111.61}, "sites": [["Ba", "4i", 0.1149, 0, 0.7201], ["Ba", "4i", 0.2193, 0, 0.3133], ["Zn", "4g", 0, 0.2424, 0], ["Zn", "4i", 0.3239, 0, 0.9802], ["Zn", "4i", 0.4259, 0, 0.5472], ["F", "4e", 0.25, 0.25, 0], ["F", "4h", 0, 0.2756, 0.5], ["F", "4i", 0.0168, 0, 0.188], ["F", "4i", 0.2635, 0, 0.7153], ["F", "4i", 0.3656, 0, 0.2538], ["F", "4i", 0.4796, 0, 0.819], ["F", "8j", 0.1119, 0.2363, 0.0289], ["F", "8j", 0.1497, 0.2599, 0.4757]]}}, "values": {"formation_energy_eV_per_atom": -3.253, "energy_above_hull_meV_per_atom": 0, "cohesive_energy_eV_per_atom": 4.41, "band_gap_eV": 5.3, "gap_is_direct": false, "least_direct_gap_eV": 5.35, "density_g_per_cm3": 5.37, "volume_Å3_per_atom": 13.62, "magnetic_order": "none", "dimensions_of_bonding": 3, "is_polar": false, "nearest_neighbours_Å": {"Zn–F": 1.97, "Ba–F": 2.64}, "neighbours": {"Ba1 and Ba2": "12 F at 2.64 to 3.11 Å [more F from 3.57 Å]", "Zn1, Zn2 and Zn3": "6 F at 1.97 to 2.16 Å [ZnF₆ octahedron, angles 80 to 104°]", "F1": "2 Zn at 2.08 Å (180° apart) and 4 Ba (2 at 3.06 and 2 at 3.11 Å)", "F2": "2 Zn at 2.06 Å (98° apart) and 2 Ba at 2.76 Å", "F3": "2 Zn at 2.01 Å (93° apart) and 1 Ba at 2.78 Å", "F4": "1 Zn at 1.97 Å and 4 Ba (1 at 2.78, 1 at 2.94 and 2 at 3.03 Å)", "F5": "2 Zn at 2.00 and 2.16 Å (172° apart) and 3 Ba (1 at 2.93 and 2 at 3.02 Å)", "F6": "3 Zn (1 at 2.00 and 2 at 2.04 Å)", "F7": "2 Zn at 2.00 and 2.02 Å (126° apart) and 2 Ba at 2.77 and 2.84 Å", "F8": "1 Zn at 1.98 Å and 3 Ba (1 at 2.64, 1 at 2.73 and 1 at 2.80 Å)"}, "shortest_distances_of_other_pairs_Å": {"Zn–Zn": 2.91, "Ba–Zn": 3.58}, "lowest_mixture_of_other_formulas": [{"formula": "Ba6Zn7F26", "space_group": "C2/m", "share_of_atoms": 0.743, "formation_energy_eV_per_atom": -3.351, "structure_is_from": "the Materials Project"}, {"formula": "Ba2Zn7F18", "space_group": "P-1", "share_of_atoms": 0.257, "formation_energy_eV_per_atom": -2.968, "structure_is_from": "the Materials Project"}], "energy_above_that_mixture_meV_per_atom": -1}, "notes_on_the_results": {"notes": ["Through its 12 F, Ba1 shares faces with 4 Ba and 5 Zn, edges with 1 Ba and 2 Zn, and corners with 4 Ba and 2 Zn. Through its 12 F, Ba2 shares faces with 6 Ba and 4 Zn, and corners with 4 Ba and 5 Zn. Through its 6 F, Zn1 shares edges with 2 Ba and 2 Zn, and corners with 2 Ba and 4 Zn (Zn–F–Zn 126 to 129°). Through its 6 F, Zn2 shares faces with 6 Ba, and corners with 1 Ba and 5 Zn (Zn–F–Zn 126 to 180°). Through its 6 F, Zn3 shares faces with 3 Ba, an edge with 1 Zn, and corners with 4 Ba and 3 Zn (Zn–F–Zn 129 to 172°).", "No moments survive from a start with parallel spins.", "The band gap is indirect, from a point near k = (1, 0.22, −0.33) to Γ. The least direct gap lies at Γ. Here k is in the reciprocal axes of the conventional cell."]}, "run_times": {"relaxation_and_ground_state": ["The learned potential PET-MAD, first guess at the structure, which DFT may not use (30 atoms): 15 s on 4 vCPUs (AMD EPYC).", "r²SCAN single point, 2 runs (30 atoms): 26 s (24 k-points, spin-polarised) and 42 s (120 k-points) on 4 vCPUs (Intel Xeon 6975P-C).", "r²SCAN relaxation (30 atoms, 24 k-points, 5 steps): 28 s on 4 vCPUs (Intel Xeon 6975P-C).", "r²SCAN single point with band energies, 2 runs (30 atoms, 24 k-points): 38 s (bands at 22 k-points) and 47 s (bands at 63 k-points) on 4 vCPUs (Intel Xeon).", "Together these used 13 vCPU-minutes."]}}